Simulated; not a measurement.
{"title": "HF splitting its H–F bond, from starts over ZnF₂ and O, on fluorinated wurtzite ZnO(10-10), with 11.9 F per nm²", "sort": "a cation's further halogenation", "process": "chemical etching, by neutral molecules or atoms in a vacuum, with no ions, light or solvent", "equation": "*ZnF₂ + HF(g) → *ZnF₂–F + H (on 1 O)", "notation": "A star marks an atom that is bound to the rest of the solid, a dot a dangling bond, and (g) one molecule or atom in the gas. A cation is written with every halogen that touches it, shared ones included, and without its other anions, so that isn't its valence.", "surface": "fluorinated wurtzite ZnO(10-10), with 11.9 F per nm².", "molecules": ["HF, hydrogen fluoride"], "series": [{"series": "A molecule parts over two of the surface's atoms (the proton's relay: none; the surface: fluorinated wurtzite ZnO(10-10), with 11.9 F per nm²; the site: 1; the cation's halogens: F₂; the atoms to which its halves are drawn: Zn and O)", "what_changes": "the etchant", "here": "HF"}, {"series": "A molecule parts over two of the surface's atoms (the etchant: HF; the surface: fluorinated wurtzite ZnO(10-10), with 11.9 F per nm²; the site: 1; the cation's halogens: F₂; the atoms to which its halves are drawn: Zn and O)", "what_changes": "the proton's relay", "here": "none"}, {"series": "A molecule parts over two of the surface's atoms (the etchant: HF; the proton's relay: none; the cation's halogens: F₂; the atoms to which its halves are drawn: a cation and O)", "what_changes": "the surface and its site", "here": "fluorinated wurtzite ZnO(10-10), with 11.9 F per nm²; site 1, Zn and O"}], "method": {"slab": "The slab was cut from the bulk crystal, with 4 bilayers, of which the lowest 2 are held. Some of the top layer's O were each exchanged for two F, at places that were sought with the learned potential PET-MAD and ranked in r²SCAN+rVV10. That layer is an oxyfluoride, with about a quarter of the F below the surface. Its back has the same ending, which is held too. For this record DFT relaxed all but the 72 held atoms of the slab's 144 (Zn₆₄O₄₈F₃₂), in a periodic cell of 12.90 by 10.39 Å at 90° (1.34 nm²) that is 27.5 Å high.", "dft": "Plane-wave PAW DFT, with a cutoff of 570 eV (around which the plane waves fade out), the Γ point alone, Gaussian smearing of 0.01 eV and a dipole correction. Each gas is one molecule in a box, at the same cutoff. Structures were converged on r²SCAN+rVV10's own forces, to 0.03 eV/Å unless a doubt says otherwise, by our optimiser, in which a learned potential only chooses the next point. Each energy is then a single point with a search for lower electronic states, magnetic ones included. The values in HSE06-D3(BJ), rev-vdW-DF2, RPBE and ωB97M-V are such single points on r²SCAN+rVV10's structures, and not those methods' own minima or saddles. RPBE has no dispersion term, so can put a state that dispersion binds, as it does a large adsorbed molecule, far too high.", "search": "Paths were searched with the potential PET-MAD (PET-MAD-S 1.6, learned from r²SCAN without spin), with D3(BJ) added. From 3 choices of reacting atoms it relaxed 99 poses with the bonds half made, tried to climb from 11 of them to saddles, and drove the bonds from 10 other starts, and found 8 paths, repeats included. The choices were of these sorts: over two bonded atoms; over two atoms that aren't bonded. One of the lowest paths was then tried in DFT. A lower path, or another reaction altogether, may exist. Any barrier between the gas and the path's start wasn't searched for in DFT. Beside those counts, a second search from 30 new starts, with another learned potential, offered DFT two further paths.", "zero_point_terms": "They are harmonic, from the vibrations of 11 atoms at and around the reacting bonds, with all the others held."}, "known_errors": ["This sort of step hasn't been checked against measurements. Where 17 saddles from the same search were set against experiments, mostly for small molecules on silicon and metals, r²SCAN+rVV10's energy from the gas was off by 0.38 eV on average (70% of their mean size), and too low in 16.", "In a random 44 steps with a whole barrier, a harder search from another seed moved that by a mean 0.04 eV (3%), and lowered no highest saddle by over 0.05 eV, but in two it found only a barrier 0.3 or 0.5 eV (5 or 48%) higher. Of eight with a partial or stray path, it lowered one by 1.05 eV (75% of those barriers' mean). Of 11 with no barrier, it gave a saddle in one. ", "Energies are electronic ones, extrapolated to no smearing, with no zero-point, thermal or entropy terms and no spin–orbit coupling. They hold for this slab and coverage, and the slab's size wasn't varied for this case."], "doubts": ["Some of these results are doubtful; see the notes after them."], "reacting_bonds": {"mechanism_searched": "The molecule's F goes to Zn. Its H is drawn towards O, but may end elsewhere.", "site_and_mechanism": "over two atoms that aren't bonded", "bonds_to_form": ["Zn133–F145"], "bonds_to_break": ["F145–H146"], "pairs_that_the_search_drew_together": ["O127–H146"]}, "outcome": "No barrier was found along this path. DFT followed it downhill to the reacted state. It starts 0.12 eV below the reactants apart, with the gas's nearest atom 2.9 Å from one of the surface's. The gas can also stay whole, as the adsorbed complex, and the barrier from that is unknown. The lowest product found is another form of *ZnF₂–F + H (on 1 O).", "values": [{"quantity": "barrier from the path's start to its end", "definition": "No saddle was found, in r²SCAN+rVV10. The other methods didn't test that.", "eV": {"r²SCAN+rVV10": 0.0}}, {"quantity": "adsorption energy", "definition": "The energy of the adsorbed complex less that of the reactants apart. It's negative where the gas binds, before it reacts. Only places near the reacting sites were searched.", "eV": {"r²SCAN+rVV10": -0.62, "HSE06-D3(BJ)": -0.43, "rev-vdW-DF2": -0.41, "RPBE": 0.06, "ωB97M-V": -0.54}, "agreement": "The slab's 4 methods with dispersion agree on the sign, and span 0.21 eV, or 34% of r²SCAN+rVV10's value. RPBE, without dispersion, has the opposite sign to r²SCAN+rVV10.", "zero_point_term_to_add_eV": {"r²SCAN+rVV10": 0.08}}, {"quantity": "reaction energy", "definition": "The energy of the path's end less that of the reactants apart. It's negative where the step releases energy. The product is the minimum in which this path ends, and may not be the lowest.", "eV": {"r²SCAN+rVV10": -0.92, "HSE06-D3(BJ)": -0.8, "rev-vdW-DF2": -0.74, "RPBE": -0.41, "ωB97M-V": -0.8}, "agreement": "The slab's 4 methods with dispersion agree on the sign, and span 0.18 eV, or 20% of r²SCAN+rVV10's value. RPBE, without dispersion, has the same sign as r²SCAN+rVV10.", "zero_point_term_to_add_eV": {"r²SCAN+rVV10": 0.07}}, {"quantity": "reaction energy to the lowest product found", "definition": "The energy of the same bond's splitting, to the lowest product found, which a later test on this surface had reached, and DFT relaxed again here. No path to that product was calculated. This case's series take this value. Its route or site: over two atoms that aren't bonded. In it O127 is bonded to H146, Zn111 and Zn113; Zn133 is bonded to F144, F138, O125 and F145; F145 is bonded to Zn133 and Zn91; H146 is bonded to O127. The lowest product also has O125–Zn136 formed, and O117–Zn133 parted, which its energy includes. In the lowest product F145 lies 2.0 Å under Zn133, where it may not get directly from the gas. r²SCAN+rVV10 chose that product, and in RPBE the record's other one is lower.", "eV": {"r²SCAN+rVV10": -1.35, "HSE06-D3(BJ)": -1.06, "rev-vdW-DF2": -0.96, "RPBE": -0.35, "ωB97M-V": -1.32}, "agreement": "The slab's 4 methods with dispersion agree on the sign, and span 0.39 eV, or 29% of r²SCAN+rVV10's value. RPBE, without dispersion, has the same sign as r²SCAN+rVV10."}], "states": {"about": "All of these are r²SCAN+rVV10's, unless a key names another method. An atom's number is its place in the cell, and a bonded neighbour is any atom within about 1.3 times the sum of the covalent radii, which at a saddle can be a mere contact. Energies count from the surface before the step, with any arriving gas far away. Stiff vibrations are the harmonic ones above 1300 cm⁻¹, of the atoms around the reacting bonds alone. A slab's gap and edges are those of the whole thin slab at its k-points, surface states and underside included, so they aren't the material's own. Where a molecule has no bound empty level, its LUMO is a state of its box. The dipole is the whole cell's, and is positive where its positive end is on top.", "in_order": [{"state": "the surface before the step", "is": "a minimum", "bonded_neighbours_Å": {"O127": "Zn111 1.84, Zn113 1.87, Zn136 1.90", "Zn133": "O125 1.90, O117 2.09, F144 1.94, F138 1.95"}, "bader_charges_e": {"O127": -1.25, "Zn133": 1.41}, "gap_eV": {"r²SCAN+rVV10": 1.78, "HSE06-D3(BJ)": 3.07}, "band_edges_from_the_vacuum_eV": {"r²SCAN+rVV10": {"highest_filled": -7.93, "lowest_empty": -6.15}, "HSE06-D3(BJ)": {"highest_filled": -8.88, "lowest_empty": -5.81}}, "dipole_e_Å": -0.05}, {"state": "the arriving gas", "is": "a molecule of HF", "lengths_Å": {"F145–H146": 0.92}, "stiff_vibrations_per_cm": [4095], "bonded_neighbours_Å": {"F145": "H146 0.92", "H146": "F145 0.92"}, "bader_charges_e": {"F145": -0.72, "H146": 0.72}, "homo_lumo_gap_eV": {"r²SCAN+rVV10": 9.73, "HSE06-D3(BJ)": 10.74}}, {"state": "the adsorbed complex", "is": "a minimum off the path, the lowest that was found with the gas whole, which may lie at another site", "energy_eV": -0.62, "lengths_Å": {"F145–H146": 0.97, "H146–F143": 1.53, "F145–Zn113": 2.51}, "stiff_vibrations_per_cm": [3161], "bonded_neighbours_Å": {"Zn113": "O127 1.88, O117 1.93, O100 2.03, F121 2.06", "F143": "Zn131 2.01, Zn136 2.05", "F145": "H146 0.97", "H146": "F145 0.97"}, "bader_charges_e": {"Zn113": 1.33, "F143": -0.76, "F145": -0.78, "H146": 0.75, "sum over the atoms from the gas": -0.03}, "gap_eV": {"r²SCAN+rVV10": 1.8, "HSE06-D3(BJ)": 3.09}, "dipole_e_Å": 0.04}, {"state": "the path's start", "is": "no minimum, but the point from which DFT's free relaxation began, as the potential's search placed it", "energy_eV": -0.12, "lengths_Å": {"Zn133–F145": 3.22, "F145–H146": 0.92, "O127–H146": 3.23}}, {"state": "the path's end", "is": "a minimum", "energy_eV": -0.92, "lengths_Å": {"Zn133–F145": 1.9, "F145–H146": 1.3, "O127–H146": 1.07}, "stiff_vibrations_per_cm": [2039], "bonded_neighbours_Å": {"O127": "H146 1.07, Zn111 1.91, Zn113 1.97, Zn136 2.01", "Zn133": "O125 1.90, F145 1.90, F144 1.96, F138 1.98", "F145": "Zn133 1.90", "H146": "O127 1.07"}, "bader_charges_e": {"O127": -1.28, "Zn133": 1.46, "F145": -0.76, "H146": 0.68, "sum over the atoms from the gas": -0.08}, "gap_eV": {"r²SCAN+rVV10": 1.72, "HSE06-D3(BJ)": 3.0}, "dipole_e_Å": -0.13, "other_bonds_since_the_reactants": "F108–Zn135 formed, and F108–Zn132 and O117–Zn133 parted"}]}, "structures": {"about": "Positions in Å of the reacting groups and the atoms that hold them, with the vacuum along +z. The minima and saddles are r²SCAN+rVV10's. The slab is periodic in its plane, so two bonded atoms may be printed a cell apart.", "the path's start": "Zn111 9.87 10.20 16.10; Zn113 12.82 10.44 16.21; O117 12.98 12.35 16.30; O125 11.34 14.88 17.08; O127 11.33 9.69 17.08; Zn133 11.62 13.10 17.74; Zn136 11.61 7.88 17.63; F138 9.82 12.58 18.26; F144 13.21 13.07 18.83; F145 11.67 11.18 20.32; H146 11.08 10.48 20.21", "the path's end": "Zn111 9.80 10.24 16.06; Zn113 12.92 10.47 16.15; O117 13.28 12.30 16.19; O125 11.23 14.88 17.10; O127 11.35 9.68 17.04; Zn133 11.26 13.31 18.17; Zn136 11.57 7.76 17.62; F138 9.33 13.17 18.56; F144 13.05 13.65 18.91; F145 11.46 11.46 18.58; H146 11.35 10.39 17.84"}, "notes_on_the_results": {"doubts": ["By the path's end, F108–Zn135 formed too. The search didn't ask for that, and the energies include it."]}, "run_times": ["search for the step's paths with the learned potential PET-MAD and D3(BJ) (146 atoms): 4,048 s on 16 vCPUs (AMD EPYC).", "starts for a second search with the learned potential PET-MAD and D3(BJ) (146 atoms): 452 s on 8 vCPUs (AMD EPYC).", "searches for saddles and their ends with a learned potential, and not DFT (146 atoms): 54 s on one shared H100.", "single points on a second search's paths with the learned potential PET-MAD and D3(BJ) (146 atoms): 115 s on 4 vCPUs (Intel Xeon).", "r²SCAN+rVV10 relaxation, with the learned potential PET-MAD choosing the steps, 6 runs (144 to 146 atoms): 48 to 134 s each on 16 vCPUs (AMD EPYC, AMD EPYC 9R45, Intel Xeon).", "r²SCAN+rVV10 single point, with a search for lower electronic states, 8 runs (144 to 146 atoms): 62 to 184 s each on 16 vCPUs (AMD EPYC, AMD EPYC 9755, Intel Xeon).", "r²SCAN+rVV10 relaxation of a molecule in the DFT code, with the learned potential PET-MAD choosing the steps (2 atoms): 11 s on 8 vCPUs (AMD EPYC).", "r²SCAN+rVV10 single point of a molecule in the DFT code, with a search for lower electronic states (2 atoms): 17 s on 8 vCPUs (AMD EPYC).", "r²SCAN+rVV10 search for saddles and their ends in the DFT code, with the learned potential PET-MAD choosing the steps (146 atoms): 257 s on 16 vCPUs (AMD EPYC).", "rev-vdW-DF2 single point, with a search for lower electronic states, 2 runs (144 to 146 atoms): 54 to 62 s each on 16 vCPUs (AMD EPYC).", "RPBE single point, with a search for lower electronic states, 2 runs (144 to 146 atoms): 43 to 73 s each on 16 vCPUs (AMD EPYC, AMD EPYC 9755).", "HSE06-D3(BJ) single point, with a search for lower electronic states (146 atoms): 20 s on one H100.", "ωB97M-V single point, with a search for lower electronic states (146 atoms): 36 s on one H100.", "rev-vdW-DF2 single point of a molecule in the DFT code, with a search for lower electronic states (2 atoms): 9 s on 8 vCPUs (AMD EPYC).", "RPBE single point of a molecule in the DFT code, with a search for lower electronic states (2 atoms): 6 s on 8 vCPUs (AMD EPYC).", "HSE06-D3(BJ) single point of a molecule in the DFT code, with a search for lower electronic states (2 atoms): 12 s on 8 vCPUs (AMD EPYC).", "ωB97M-V single point of a molecule in the DFT code, with a search for lower electronic states (2 atoms): 30 s on 8 vCPUs (AMD EPYC).", "HSE06-D3(BJ) single point, with a search for lower electronic states (144 atoms): 546 s on 16 vCPUs (AMD EPYC).", "ωB97M-V single point, with a search for lower electronic states (144 atoms): 1,923 s on 16 vCPUs (Intel Xeon).", "rev-vdW-DF2 single points on 2 structures in the DFT code, with a search for lower electronic states (146 atoms): 105 s on 16 vCPUs (AMD EPYC).", "RPBE single points on 2 structures in the DFT code, with a search for lower electronic states (146 atoms): 113 s on 16 vCPUs (Intel Xeon).", "HSE06-D3(BJ) single points on 2 structures in the DFT code, with a search for lower electronic states (146 atoms): 1,588 s on 16 vCPUs (Intel Xeon).", "ωB97M-V single points on 2 structures in the DFT code, with a search for lower electronic states (146 atoms): 2,372 s on 16 vCPUs (AMD EPYC).", "r²SCAN+rVV10 force constants by finite differences in the DFT code, 3 runs (144 to 146 atoms): 994 to 1,658 s each on 16 vCPUs (AMD EPYC, Intel Xeon).", "r²SCAN+rVV10 force constants by finite differences in the DFT code (2 atoms): 25 s on 8 vCPUs (AMD EPYC)."]}